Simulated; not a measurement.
{"formula": "Ti5C4N", "space_group": "Immm", "property": "relaxed structure and formation energy", "method": {"name": "r²SCAN", "program": "dft", "known_error": "On alloys and other crystals with few anions or none in our tests, it missed measured formation enthalpies by 0.05 eV per atom and volumes by 1.5% on average. Its competing phases and elements may have used any of our builds. Put on one zero, their energies agreed within 0.13 meV per atom in nine of ten, but about one magnetic run in fifty ended in another state."}, "notes": ["A learned potential took the relaxation's first steps, and DFT finished it. No distortion of lower symmetry was looked for, except any that an order of spins or orbitals brings, so the crystal may be unstable against one.", "The hull is built from a list of measured and predicted phases of these elements, in the same method. Most of those were relaxed by a learned potential and then loosely by DFT, which in a few left the potential's cell as it was.", "In our tests the cohesive energies of 22 transition metals missed by 0.4 eV per atom on average, and a compound carries its elements' errors in proportion.", "The states at the Fermi level are averaged over about 0.1 eV.", "A label such as Ti1 counts that element's sites, in the structure's order.", "The formation energy is relative to ω-Ti (lower in r²SCAN than its usual form), graphite and N₂ molecules.", "Our list of phases has no other structure of this formula, so none was compared."], "values": {"formation_energy_eV_per_atom": -1.203, "energy_above_hull_meV_per_atom": 0, "cohesive_energy_eV_per_atom": 7.07, "band_gap_eV": 0.0, "states_at_fermi_level_per_eV_per_atom": 0.18, "unenhanced_sommerfeld_coefficient_mJ_per_K2_per_mol_of_atoms": 0.43, "density_g_per_cm3": 5.01, "volume_Å3_per_atom": 9.99, "magnetic_order": "none", "dimensions_of_bonding": 3, "is_polar": false, "nearest_neighbours_Å": {"Ti–C": 2.13, "Ti–N": 2.15}, "neighbours": {"Ti1": "4 C at 2.15 Å, 2 N at 2.15 Å and 12 Ti (2 at 3.04 and 10 at 3.05 Å) [TiC₄N₂ octahedron]", "Ti2": "6 C (2 at 2.15, 2 at 2.16 and 2 at 2.17 Å) and 12 Ti (1 at 3.03, 6 at 3.04 and 5 at 3.05 Å) [TiC₆ octahedron]", "Ti3": "4 C (2 at 2.13 and 2 at 2.15 Å), 2 N at 2.16 Å and 12 Ti at 3.03 to 3.08 Å [TiC₄N₂ octahedron]", "C1": "6 Ti (4 at 2.15 and 2 at 2.16 Å)", "C2": "6 Ti (2 at 2.13, 2 at 2.15 and 2 at 2.17 Å)", "N": "6 Ti (2 at 2.15 and 4 at 2.16 Å)"}, "lowest_mixture_of_other_formulas": [{"formula": "Ti3C2N", "space_group": "Immm", "share_of_atoms": 0.6, "formation_energy_eV_per_atom": -1.342, "structure_is_from": "Alexandria"}, {"formula": "TiC", "space_group": "Fm-3m", "share_of_atoms": 0.4, "formation_energy_eV_per_atom": -0.98, "structure_is_from": "the Materials Project"}], "energy_above_that_mixture_meV_per_atom": -5}, "structure": {"cell": {"a": 3.045, "b": 4.307, "c": 15.236}, "sites": [["Ti", "2a", 0, 0, 0], ["Ti", "4i", 0, 0, 0.1999], ["Ti", "4i", 0, 0, 0.3991], ["C", "4j", 0.5, 0, 0.0992], ["C", "4j", 0.5, 0, 0.3014], ["N", "2d", 0.5, 0, 0.5]], "relaxed_in": "r²SCAN", "before_relaxation": {"source": "a calculated one from the Alexandria database", "space_group": "Immm", "cell": {"a": 3.057, "b": 4.304, "c": 15.305}, "sites": [["Ti", "2a", 0, 0, 0], ["Ti", "4i", 0, 0, 0.2], ["Ti", "4i", 0, 0, 0.399], ["C", "4j", 0.5, 0, 0.0993], ["C", "4j", 0.5, 0, 0.3013], ["N", "2d", 0.5, 0, 0.5]]}}, "notes_on_the_results": {"notes": ["Through their 4 C and 2 N, Ti1 and Ti3 each share edges with 12 Ti, and corners with 6 Ti (Ti–C/N–Ti 179 to 180°). Through its 6 C, Ti2 shares edges with 12 Ti, and corners with 6 Ti (Ti–C–Ti 179 to 180°).", "The relaxed crystal is itself among the listed phases, one from Alexandria.", "No lower state came from starting with parallel spins."]}, "run_times": {"relaxation_and_ground_state": ["The learned potential PET-MAD, first guess at the structure, which DFT may not use (10 atoms): 14 s on 4 vCPUs (AMD EPYC).", "r²SCAN single point, 5 runs (10 atoms): from 8 s (336 k-points, light settings) to 19 s (960 k-points) on 4 vCPUs (AMD EPYC), summing to 58 s.", "r²SCAN relaxation, 2 runs (10 atoms): 8 s (400 k-points, 6 steps) and 12 s (960 k-points, 4 steps) on 16 vCPUs (AMD EPYC).", "r²SCAN single point with band energies (10 atoms, 480 k-points, bands at 370 k-points): 10 s on 16 vCPUs (AMD EPYC).", "Together these used 13 vCPU-minutes."]}}